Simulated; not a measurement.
{"formula": "NaTlCd2Br6", "space_group": "C2/c", "property": "orbital make-up of the electronic states", "method": {"name": "r²SCAN+rVV10, with Löwdin's projections of the states", "program": "our DFT code", "known_error": "In our tests on 61 crystals, our DFT code and VASP agreed within 0.05 eV on a centre and 1 point on a share nine times in ten, but another choice of orbitals often changes a share by 10 to 60% of itself, and typically moves a centre by 0.1 eV, or by 0.3 for an early metal's d and 0.7 for a metal's p."}, "notes": ["Our DFT code projects the states on free atoms' orbitals, made orthogonal by Löwdin's method, and our own script averages over energy, so counts and shares are approximate.", "A shell's centre is the mean energy of the middle 80% of its filled states, over all its element's atoms, and its marks are the means around their 10% and 90% points. Its count includes its share of the bonds, so a formally empty shell has one too.", "In our tests against measurement (in arXiv:1505.05245 and arXiv:2007.11150), r²SCAN put the d states of Zn and Cd 1.6 to 3.2 eV too high.", "Energies are from the valence-band top, and states are counted down to −17 eV. A shell may have gaps between its marks, so its centre is a mean and needn't be a level. Weight in a distant band can pull a mark far out, and the centre too.", "The shares of the highest filled and the lowest empty state are means over any states that are degenerate with them. Those within 0.3 eV can differ, since a flatter band nearby can outweigh that state.", "These states are calculated without spin–orbit coupling, which would split Br 4p and Tl 6p.", "The remaining notes are on the crystal's structure and ground state.", "Without spin–orbit coupling, the gap in r²SCAN+rVV10 of a halide of Tl or Pb is typically about 10% too narrow."], "caution": "Some of these results are doubtful; see the notes after them.", "values": {"filled_shells": {"Tl 6s": {"electrons_per_atom": 2.0, "centre_eV": -3.19, "lower_mark_eV": -4.6, "upper_mark_eV": -0.1}, "Tl 6p": {"electrons_per_atom": 0.8, "centre_eV": null, "lower_mark_eV": null, "upper_mark_eV": -1.3}, "Cd 4d": {"electrons_per_atom": 10.0, "centre_eV": -7.73, "lower_mark_eV": -7.9, "upper_mark_eV": -7.5}, "Br 4p": {"electrons_per_atom": 5.6, "centre_eV": -1.82, "lower_mark_eV": -3.5, "upper_mark_eV": -0.9}}, "shares_within_0.3_eV_of_the_valence_band_top_percent": {"Br 4p": 69, "Tl 6s": 28, "Cd 4d": 1, "the rest": 2}, "shares_within_0.3_eV_of_the_conduction_band_bottom_percent": {"Br 4p": 21, "Tl 6p": 5, "Tl 6s": 1, "the rest": 72}, "shares_of_the_highest_filled_state_percent": {"Br 4p": 70, "Tl 6s": 27, "Cd 4d": 1, "the rest": 2}, "shares_of_the_lowest_empty_state_percent": {"Br 4p": 21, "Tl 6s": 3, "the rest": 76}}, "structure": {"cell": {"a": 13.919, "b": 13.588, "c": 7.355, "beta": 97.29}, "sites": [["Na", "4e", 0, 0.2259, 0.25], ["Tl", "4e", 0, 0.5872, 0.25], ["Cd", "8f", 0.1881, 0.0917, 0.7869], ["Br", "8f", 0.1197, 0.2388, 0.597], ["Br", "8f", 0.1254, 0.3915, 0.1517], ["Br", "8f", 0.1305, 0.0751, 0.1173]], "relaxed_in": "r²SCAN+rVV10", "starting_structure": "a calculated one from the Alexandria database"}, "ground_state": {"method": "r²SCAN+rVV10", "program": "our DFT code", "energy_above_hull_meV_per_atom": 99, "magnetic_order": "none"}, "notes_on_the_results": {"notes": ["Part of Tl 6p lies far down, among the s bands, which pull its lower mark down to −14.1 eV, and can pull its centre too, which comes out at −4.27 eV, so neither is given as a value.", "The rest of the states lies in shells that aren't named, such as most elements' outer s, or in no orbital, as between the atoms. At the conduction-band bottom it is so large that the named shells are a poor description. Most metals' empty p shells aren't projected on, so their neighbours' counts and shares take in part of that weight."]}, "run_times": {"this_property": ["Our DFT code, r²SCAN+rVV10 single point with density of states (20 atoms, 36 k-points, 288-point k-mesh for the density of states): 1.8 min on 16 vCPUs (Intel Xeon)."]}}